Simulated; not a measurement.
{"formula": "C8H17NSSi", "space_group": "P-1", "property": "Bader charges", "method": {"name": "r²SCAN+rVV10, with Bader's analysis of the density", "program": "our DFT code", "known_error": "In our tests on over 100 crystals, our DFT code's and VASP's mean charges of an element differed by 0.01 e in the median, and by about 0.3 e at most, in perchlorates, where our DFT code's match a calculation with all the electrons."}, "notes": ["Sites are numbered by element in the order of the structure's list, and are given only where an element's atoms differ by 0.05 e or more.", "A Bader charge is not an oxidation state: in a salt it's usually smaller, and in an alloy it also counts how the atoms share the space.", "Our own script averages the atoms' charges, and gives any maximum of the density on a bond between two like atoms of a non-metal or metalloid to those atoms.", "The remaining notes are on the crystal's structure and ground state.", "In a crystal of molecules, the gap in r²SCAN+rVV10 was typically 35 to 45% narrower than by G₀W₀ in our tests."], "structure": {"cell": {"a": 6.269, "b": 6.878, "c": 13.799, "alpha": 92.13, "beta": 99.26, "gamma": 112.98}, "sites": [["N", "2i", 0.1029, 0.3353, 0.1254], ["H", "2i", 0.0815, 0.7797, 0.5199], ["H", "2i", 0.1228, 0.159, 0.5633], ["H", "2i", 0.0823, 0.8892, 0.7864], ["H", "2i", 0.1564, 0.4249, 0.5589], ["H", "2i", 0.1736, 0.4115, 0.3553], ["H", "2i", 0.218, 0.2703, 0.772], ["H", "2i", 0.2064, 0.4424, 0.9199], ["H", "2i", 0.2319, 0.0989, 0.12], ["H", "2i", 0.1722, 0.963, 0.9155], ["H", "2i", 0.2516, 0.772, 0.8592], ["H", "2i", 0.3464, 0.3039, 0.0433], ["H", "2i", 0.3062, 0.158, 0.345], ["H", "2i", 0.4187, 0.5887, 0.3098], ["H", "2i", 0.4129, 0.6067, 0.4372], ["H", "2i", 0.4466, 0.3553, 0.1722], ["H", "2i", 0.489, 0.0519, 0.2981], ["H", "2i", 0.4983, 0.9139, 0.5728], ["Si", "2i", 0.1546, 0.7634, 0.3474], ["C", "2i", 0.0262, 0.2615, 0.5544], ["C", "2i", 0.063, 0.3065, 0.7716], ["C", "2i", 0.0608, 0.4031, 0.8571], ["C", "2i", 0.1337, 0.5376, 0.1244], ["C", "2i", 0.1139, 0.8309, 0.8577], ["C", "2i", 0.2924, 0.2688, 0.1143], ["C", "2i", 0.3042, 0.5753, 0.3633], ["C", "2i", 0.3834, 0.0411, 0.3551], ["S", "2i", 0.3792, 0.7295, 0.1014]], "relaxed_in": "r²SCAN+rVV10", "starting_structure": "a measured one from the Crystallography Open Database"}, "values": {"mean_charges_e": {"N": -1.27, "H": 0.04, "Si": 2.93, "C": -0.28, "S": -0.03}, "charges_of_unlike_sites_e": {"H1": 0.01, "H2": 0.02, "H3": 0.03, "H4": 0.02, "H5": 0.01, "H6": 0.05, "H7": 0.08, "H8": 0.07, "H9": 0.06, "H10": 0.07, "H11": 0.07, "H12": 0.02, "H13": 0.03, "H14": 0.02, "H15": 0.05, "H16": 0.03, "H17": 0.01, "C1": -0.77, "C2": -0.7, "C3": -0.11, "C4": 0.25, "C5": 0.34, "C6": 0.3, "C7": -0.79, "C8": -0.78}, "mean_basin_volumes_Å3": {"N": 10.9, "H": 7.0, "Si": 4.5, "C": 12.0, "S": 30.8}}, "ground_state": {"method": "r²SCAN+rVV10", "program": "our DFT code", "energy_above_hull_meV_per_atom": 181, "magnetic_order": "none"}, "notes_on_the_results": {"notes": ["The basins leave out 3% of the cell, where the density is under 0.001 electrons per bohr³.", "The remaining notes are on the crystal's structure and ground state.", "Its volume ends 6% smaller than in the measured structure from which it began. The calculation leaves out thermal and zero-point expansion."]}, "run_times": {"this_property": ["Our DFT code, r²SCAN+rVV10 single point with Bader charges (56 atoms, 80 k-points): 36 s on 16 vCPUs (Intel Xeon)."]}}